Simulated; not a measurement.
{"formula": "Cs3KCd2Br8", "space_group": "P-3m1", "property": "effective masses", "method": {"name": "r²SCAN+rVV10 without spin–orbit coupling or phonons, as the bare bands' conductivity masses, averaged over each edge's carriers at 300 K", "program": "The DFT code and BoltzTraP2 26.3.1", "known_error": "We have no test on bands as narrow as its holes', whose masses depend strongly on the functional, and whose real carriers often hop as small polarons, while in our tests the electrons' masses of 12 semiconductors were 8% off HSE06's."}, "notes": ["A carrier's mass is the harmonic mean over directions.", "The distance to the next band is the least at one k-point, among the states within 0.1 eV of the edge.", "Spin–orbit coupling splits a degenerate valence top, and can make the holes' density-of-states mass lighter.", "The remaining notes are on the crystal's structure and ground state.", "The gap of a halide in r²SCAN+rVV10 is typically 25 to 35% too narrow, by our tests."], "values": {"electron_mass_mₑ": 0.42, "electron_masses_by_direction_mₑ": {"in the ab plane": 0.41, "along c": 0.43}, "electron_density_of_states_mass_mₑ": 0.41, "effective_density_of_conduction_states_at_300_K_per_cm3": 6.5e+18, "conduction_bottom_at": "Γ", "distance_to_the_next_conduction_band_eV": 0.8, "hole_mass_mₑ": 3.3, "hole_masses_by_direction_mₑ": {"in the ab plane": 2.4, "along c": 13}, "hole_density_of_states_mass_mₑ": 4.8, "effective_density_of_valence_states_at_300_K_per_cm3": 2.7e+20, "valence_top_at": "Γ", "distance_to_the_next_valence_band_eV": 0.0}, "structure": {"cell": {"a": 7.952, "c": 10.267}, "sites": [["Cs", "1a", 0, 0, 0], ["Cs", "2d", "1/3", "2/3", 0.397], ["K", "1b", 0, 0, 0.5], ["Cd", "2d", "1/3", "2/3", 0.8179], ["Br", "2d", "1/3", "2/3", 0.0634], ["Br", "6i", 0.1658, 0.8342, 0.6993]], "relaxed_in": "r²SCAN+rVV10", "starting_structure": "a calculated one from the Alexandria database"}, "ground_state": {"method": "r²SCAN+rVV10", "program": "dft", "energy_above_hull_meV_per_atom": 69, "magnetic_order": "none"}, "notes_on_the_results": {"notes": ["Two bands meet at the valence top, to within 5 meV."]}, "run_times": {"this_property": ["r²SCAN+rVV10 single point with band energies, 5 runs (14 atoms, 18 k-points): from 6 s (bands at 19 k-points) to 26 s (bands at 320 k-points) on 16 vCPUs, summing to 75 s.", "BoltzTraP2, band interpolation and Boltzmann transport (14 atoms, 12 bands, 150 irreducible k-points): 6 s on 4 vCPUs (Intel Xeon).", "Together these used 20 vCPU-minutes."]}}